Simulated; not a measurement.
{"formula": "C14H17NO5", "space_group": "P2_1", "property": "refractive index and optical absorption", "method": {"name": "r²SCAN+rVV10 by independent particles, moved to HSE06's gap, without excitons, local fields, phonons or spin–orbit coupling", "program": "dft", "known_error": "In our tests on three crystals of molecules or rare-gas atoms the refractive index was 6 to 9% too high, partly because their relaxed cells are denser than the measured ones."}, "notes": ["Local fields, which are strong in a molecule or a molecular ion, would lower the index most along its bonds, and can halve the birefringence, though they hardly changed a carbonate's.", "The onsets rest on HSE06's gap, which is too narrow in such crystals, and leave out excitons, which lower a real edge and so take back much of that error, or reverse it. In our two tests, that gap lay 0.3 and 0.4 eV above the measured edge of absorption.", "The remaining notes are on the crystal's structure and ground state.", "In a crystal of molecules, the gap in r²SCAN+rVV10 was typically 35 to 45% narrower than by G₀W₀ in our tests."], "structure": {"cell": {"a": 10.063, "b": 5.865, "c": 11.207, "beta": 97.32}, "sites": [["C", "2a", 0.0247, 0, 0.138], ["C", "2a", 0.1163, 0.8673, 0.3943], ["C", "2a", 0.1214, 0.8543, 0.5188], ["C", "2a", 0.1578, 0.0833, 0.2049], ["C", "2a", 0.1632, 0.0604, 0.34], ["C", "2a", 0.1737, 0.0342, 0.5908], ["C", "2a", 0.2151, 0.2401, 0.4137], ["C", "2a", 0.2212, 0.2272, 0.5379], ["C", "2a", 0.2591, 0.7072, 0.1393], ["C", "2a", 0.2758, 0.9647, 0.1515], ["C", "2a", 0.2938, 0.0772, 0.0294], ["C", "2a", 0.3924, 0.9676, 0.9573], ["C", "2a", 0.4047, 0.0131, 0.2363], ["C", "2a", 0.4604, 0.8036, 0.668], ["H", "2a", -0.0033, 0.8281, 0.1608], ["H", "2a", 0.0234, 0.0165, 0.0409], ["H", "2a", 0.0725, 0.7261, 0.3405], ["H", "2a", 0.0833, 0.7032, 0.5585], ["H", "2a", 0.1657, 0.2637, 0.1833], ["H", "2a", 0.1771, 0.0245, 0.6878], ["H", "2a", 0.1739, 0.662, 0.0736], ["H", "2a", 0.2442, 0.6346, 0.2261], ["H", "2a", 0.2512, 0.3921, 0.3732], ["H", "2a", 0.2624, 0.3677, 0.5935], ["H", "2a", 0.3479, 0.6266, 0.1124], ["H", "2a", 0.3516, 0.8058, 0.9204], ["H", "2a", 0.3678, 0.7339, 0.6932], ["H", "2a", 0.4094, 0.0788, 0.883], ["H", "2a", 0.4602, 0.9886, 0.6701], ["H", "2a", 0.4869, 0.929, 0.0133], ["H", "2a", 0.4765, 0.741, 0.5792], ["O", "2a", 0.0805, 0.8532, 0.8583], ["O", "2a", 0.1725, 0.5684, 0.7777], ["O", "2a", 0.232, 0.247, -0.0051], ["O", "2a", 0.4281, 0.2364, 0.2444], ["O", "2a", 0.4751, 0.8693, 0.2893], ["N", "2a", 0.0852, 0.651, 0.83]], "relaxed_in": "r²SCAN+rVV10", "starting_structure": "a measured one from the Crystallography Open Database"}, "values": {"refractive_index_at_long_wavelengths": 1.67, "electronic_permittivity": 2.79, "refractive_index_at_589_nm": 1.7, "refractive_index_at_589_nm_by_polarisation": {"perpendicular to the bc plane": 1.62, "along c": 1.72, "along b": 1.75}, "birefringence_at_long_wavelengths": 0.12, "birefringence_at_589_nm": 0.132, "abbe_number": 34, "onset_of_direct_absorption_at_1_per_μm_eV": 3.91, "onset_above_band_gap_eV": 0.16, "onset_of_direct_absorption_at_10_per_μm_eV": 5.81, "direct_absorption_at_589_nm_per_μm": 0, "efficiency_of_an_ideal_solar_cell_0.5_μm_thick_by_direct_absorption_percent": 0.1}, "ground_state": {"method": "r²SCAN+rVV10", "program": "dft", "energy_above_hull_meV_per_atom": 269, "magnetic_order": "none"}, "notes_on_the_results": {"notes": ["Every transition is moved up by 1.01 eV, which makes the least direct gap 3.80 eV, as in HSE06. The band gap in HSE06 is 3.75 eV, and without phonons nothing is absorbed between the two.", "The transition across r²SCAN+rVV10's least direct gap, at Γ, is forbidden or nearly so: its Kane energy 2|p|²/m is under 0.01 eV. The first transition at that point whose mean Kane energy is 1 eV or more lies 2.29 eV higher.", "Some polarisation reaches 1 per μm at 3.89 eV, and each has done so by 4.27 eV. But they don't all reach it at once until 5.28 eV.", "Up to 11 eV, the mean ε₂, smoothed by 0.1 eV, has peaks of 5.4 at 6.3 eV, 0.60 at 7.3 eV and 1.5 at 8.3 eV.", "The remaining notes are on the crystal's structure and ground state.", "Its volume ends 5% smaller than in the measured structure from which it began. The calculation leaves out thermal and zero-point expansion."]}, "run_times": {"this_property": ["HSE06 single point with band energies (74 atoms, 18 k-points, bands at 8 k-points): 85 s on 32 vCPUs (Intel Xeon).", "r²SCAN+rVV10 single point with independent-particle optics (74 atoms, 32 k-points, 16-point k-mesh for the optics, 275 bands, k·p interpolation between the k-points): 1.8 min on 16 vCPUs (Intel Xeon).", "r²SCAN+rVV10 single point with independent-particle optics (74 atoms, 32 k-points, 1 k-point for the optics, 100 empty bands): 1.7 min on 16 vCPUs (Intel Xeon).", "Together these used 1.7 vCPU-hours."]}}